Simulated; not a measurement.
{"formula": "BaZnF5", "space_group": "Immm", "property": "phonon spectrum", "method": {"name": "harmonic phonons by finite displacements in r²SCAN", "program": "Our DFT code for the forces and phonopy 4.13 for the interpolation, with our own scripts for the force constants and sums", "known_error": "In our tests of r²SCAN, 11 of 136 crystals with a measured structure had an imaginary mode, and in 7 crystals whose lowest mode was at 20i to 73i cm⁻¹, VASP's lay within 9 cm⁻¹ of it."}, "notes": ["The force constants are from frozen waves at 5 distinct wavevectors, on a superlattice that is at least 8 Å across.", "The electrons are smeared by 0.15 eV, which weakens any anomaly that comes from the Fermi surface.", "The zone's boundary is listed only where a wave doubles the cell.", "The k-points can move a metal's low modes far: in our tests a denser mesh raised one by half in one metal, and made a large imaginary one real in another.", "The spectrum is that of this magnetic state, and weak moments that the real metal lacks could hide an instability.", "The dispersion's lines are in the reciprocal axes of the conventional cell, and run from Γ up to the wave that doubles the primitive cell. A point with * is interpolated, which is least sure for the lowest branches, and can make a real mode imaginary. On a superlattice under 10 Å across, a low mode with * can be off by half or more, as one was in our test of HfVGe.", "A negative frequency is an imaginary one.", "Wavevectors q are in the reciprocal axes of the conventional cell.", "The remaining notes are on the crystal's structure and ground state.", "Without a U, r²SCAN can turn an insulating oxide or halide with moments into a metal.", "r²SCAN can give a metal moments that are too large, or that the real one lacks, and can choose the wrong order."], "caution": "Some of these results are doubtful; see the notes after them.", "values": {"has_imaginary_modes": true, "most_imaginary_frequency_cm-1": -80, "most_imaginary_at": "q = (1/2, 0, 1/2)", "highest_frequency_cm-1": 573, "optical_frequencies_at_gamma_cm-1": [-51, 61, 77, 122, 124, 142, 144, 165, 232, 233, 233, 247, 270, 317, 359, 471, 483, 552], "frequencies_at_zone_boundary_cm-1": {"q = (1/2, 0, 1/2)": [-80, -49, 47, 92, 109, 109, 118, 120, 129, 165, 179, 214, 220, 221, 233, 272, 312, 342, 422, 477, 564], "q = (0, 1/2, 1/2)": [-43, 61, 62, 77, 84, 103, 105, 119, 137, 143, 162, 224, 226, 236, 250, 272, 293, 320, 417, 509, 573], "q = (1/2, 1/2, 0)": [-38, -17, 36, 52, 83, 92, 116, 116, 127, 153, 184, 209, 217, 229, 245, 274, 306, 322, 430, 486, 553], "q = (0, 0, 1)": [-33, 12, 33, 45, 64, 78, 117, 127, 143, 144, 160, 217, 232, 242, 258, 270, 319, 391, 420, 471, 558]}, "dispersion_cm-1": {"(ζ, 0, 0)": {"ζ = 0": [-51, 0, 0, 0, 61, 77, 122, 124, 142, 144, 165, 232, 233, 233, 247, 270, 317, 359, 471, 483, 552], "ζ = 1/4*": [-51, -42, 29, 69, 75, 83, 113, 129, 141, 160, 193, 215, 228, 228, 239, 271, 304, 351, 462, 474, 553], "ζ = 1/2*": [-80, -48, 39, 55, 109, 111, 120, 129, 133, 164, 182, 211, 222, 225, 232, 272, 308, 343, 435, 477, 556], "ζ = 3/4*": [-41, -39, 38, 73, 79, 85, 110, 134, 139, 157, 183, 218, 218, 238, 247, 271, 304, 371, 421, 474, 557], "ζ = 1": [-33, 12, 33, 45, 64, 78, 117, 127, 143, 144, 160, 217, 232, 242, 258, 270, 319, 391, 420, 471, 558]}, "(0, ζ, 0)": {"ζ = 0": [-51, 0, 0, 0, 61, 77, 122, 124, 142, 144, 165, 232, 233, 233, 247, 270, 317, 359, 471, 483, 552], "ζ = 1/4*": [-49, 24, 35, 49, 74, 75, 121, 125, 142, 142, 164, 228, 229, 237, 245, 271, 319, 333, 439, 512, 555], "ζ = 1/2*": [-43, 38, 60, 63, 83, 88, 120, 125, 137, 143, 162, 224, 224, 241, 249, 272, 293, 320, 428, 519, 558], "ζ = 3/4*": [-36, 37, 43, 62, 74, 75, 118, 126, 141, 144, 160, 219, 228, 242, 254, 271, 319, 339, 421, 500, 559], "ζ = 1": [-33, 12, 33, 45, 64, 78, 117, 127, 143, 144, 160, 217, 232, 242, 258, 270, 319, 391, 420, 471, 558]}, "(0, 0, ζ)": {"ζ = 0": [-51, 0, 0, 0, 61, 77, 122, 124, 142, 144, 165, 232, 233, 233, 247, 270, 317, 359, 471, 483, 552], "ζ = 1/4*": [-50, 5, 12, 54, 62, 77, 119, 121, 142, 144, 164, 228, 233, 233, 250, 270, 317, 363, 464, 471, 562], "ζ = 1/2*": [-45, 9, 22, 62, 78, 95, 101, 119, 144, 144, 162, 223, 233, 235, 254, 270, 318, 377, 431, 471, 569], "ζ = 3/4*": [-37, 11, 30, 63, 67, 78, 117, 119, 144, 144, 161, 218, 232, 240, 257, 270, 318, 394, 413, 471, 564], "ζ = 1": [-33, 12, 33, 45, 64, 78, 117, 127, 143, 144, 160, 217, 232, 242, 258, 270, 319, 391, 420, 471, 558]}}, "density_of_states": {"bin_width_cm-1": 40, "percent_of_modes": [4, 10, 12, 13, 6, 14, 9, 5, 4, 1, 4, 2, 4, 2, 3], "percent_imaginary": 6.9}, "mean_frequency_cm-1": null, "zero_point_energy_meV_per_atom": null, "vibrational_entropy_J_per_K_mol_atoms": null, "isochoric_heat_capacity_J_per_K_mol_atoms": null}, "structure": {"cell": {"a": 4.282, "b": 6.661, "c": 8.785}, "sites": [["Ba", "2a", 0, 0, 0], ["Zn", "2c", 0.5, 0.5, 0], ["F", "2d", 0.5, 0, 0.5], ["F", "4h", 0, 0.2849, 0.5], ["F", "4i", 0, 0, 0.2908]], "relaxed_in": "r²SCAN", "starting_structure": "a calculated one from the Alexandria database"}, "ground_state": {"method": "r²SCAN", "program": "our DFT code", "energy_above_hull_meV_per_atom": 113, "magnetic_order": "ferromagnetic", "kind_of_order_is_decided_in_this_method": false}, "notes_on_the_results": {"notes": ["The imaginary modes weren't calculated again with more k-points, although too few can make one where the bands are steep.", "There are imaginary modes at 5 of the 5 wavevectors that were calculated. The lowest calculated mode is 80i cm⁻¹ at q = (1/2, 0, 1/2). It has 59% of its kinetic energy on Ba and 41% on F, and moves the atoms mostly along b. F moves furthest. So in r²SCAN the crystal would distort at 0 K, but that functional can invent such a mode in a magnetic metal. In our test it gave a stable ferromagnet (hcp Co) a mode of about 250i cm⁻¹ in two codes, where PBEsol has a real one at 266 cm⁻¹.", "The sums over the modes don't count as values, since they need every mode to be real. With every imaginary mode, which is 6.9% of all, taken as a real one of the same size, the sums over the zone give a mean frequency of 209 cm⁻¹, a zero-point energy of 38.8 meV per atom, and at 298 K an entropy of 33.2 and a heat capacity of 22.3 J/(K·mol of atoms). The lowest gap in the spectrum runs from 258 to 270 cm⁻¹.", "It's calculated as a metal, without LO–TO splitting, so if the real crystal has a gap, the top of each band of modes may be too low.", "The forces are those of its calculated ferromagnetic order at 0 K.", "The remaining notes are on the crystal's structure and ground state.", "The magnetic order is undecided, since the lowest states are too close to rank with confidence."]}, "run_times": {"this_property": ["Our DFT code, r²SCAN single point, 39 runs (spin-polarised): from 15 s (7 atoms, 768 k-points) to 65 s (14 atoms, 384 k-points) on 16 vCPUs, summing to 26 min.", "phonopy, phonon spectrum and thermal properties from given force constants (7 atoms): 2 s on 4 vCPUs (Intel Xeon).", "phonopy, phonon density of states from given force constants (7 atoms): 1 s on 4 vCPUs (Intel Xeon).", "phonopy, phonon dispersion from given force constants (7 atoms): 2 s on 4 vCPUs (Intel Xeon).", "Together these used 6.9 vCPU-hours."]}}